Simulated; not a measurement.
{"material": "amorphous Si₈₆B₁₄ oxynitride with 79% N", "nominal_atomic_percent": {"B": 5.87, "N": 45.86, "O": 12.19, "Si": 36.08}, "how_its_cells_were_made": "The learned potential PET-MAD-S 1.6 cooled 6 melts of about 99 atoms (starting temperature 4000 to 4200 K) at 110 to 120 K/ps, with its pressure corrected to DFT's, to 45% of their starting temperature, and then to 300 K in a few ps. VASP, in r²SCAN+rVV10 without spin, then relaxed each glass's atoms and volume at 0 K. Springs kept the hot anions from pairing. So fast a quench leaves more disorder than a real glass has, and the composition may really crystallise or unmix.", "cell": "Number 3 of 6. One cell's values scatter about the glass's.", "atoms_in_the_cell": {"B": 6, "N": 46, "O": 12, "Si": 36}, "structure": {"method": "A learned potential's quench, last relaxed in r²SCAN+rVV10 by our DFT code.", "cubic_cell_side_angstrom": 10.345, "positions_angstrom": {"B": [[0.09, 9.67, 7.09], [5.89, 1.15, 6.06], [8.89, 8.58, 5.76], [3.95, 8.65, 6.85], [1.11, 9.28, 2.05], [7.91, 7.93, 3.82]], "N": [[6.87, 9.13, 8.98], [1.75, 7.55, 4.69], [9.41, 9.77, 6.23], [7.59, 4.29, 9.66], [2.5, 0.48, 3.81], [5.19, 6.73, 9.29], [10.03, 1.62, 4.55], [10.25, 5.59, 3.42], [5.9, 5.37, 1.32], [5.24, 3.8, 9.13], [2.48, 9.42, 1.52], [0.76, 5.95, 6.82], [3.11, 9.79, 6.69], [5.03, 0.56, 5.08], [7.65, 6.67, 0.01], [0.01, 6.16, 9.67], [6.27, 2.63, 1.24], [8.82, 5.77, 7.84], [5.99, 2.49, 6.69], [2.41, 7.42, 9.98], [2.79, 2.48, 8.31], [7.68, 6.76, 3.02], [3.79, 4.42, 6.68], [6.04, 5.49, 6.85], [0.58, 0.78, 7.5], [1.22, 2.76, 2.63], [2.57, 1.78, 6.06], [1.38, 4.75, 1.23], [7.09, 1.21, 3.55], [9.22, 8.01, 4.43], [2.8, 5.09, 9.31], [0.33, 0.13, 2.3], [7.83, 7.87, 6.53], [7.24, 1.57, 9.11], [8.8, 2.71, 6.92], [0.64, 8.32, 7.5], [4.33, 6.31, 4.7], [2.04, 10.29, 9.24], [4.2, 8.84, 3.71], [6.94, 0.35, 6.69], [0.74, 3.47, 6.43], [9.43, 0.08, 10.04], [0.58, 2.03, 0.07], [3.36, 7.23, 7.19], [5.32, 8.53, 6.39], [8.57, 5.26, 5.44]], "O": [[3.21, 2.89, 0.57], [6.91, 8.82, 4.11], [2.41, 4.56, 3.96], [4.95, 3.98, 3.3], [0.64, 8.01, 2.31], [4.35, 9.2, 9.77], [5.94, 8.11, 1.21], [7.68, 4.15, 3.08], [4.79, 0.56, 2.09], [3.32, 6.42, 2.55], [9.01, 2.05, 1.99], [7.14, 0.11, 1.0]], "Si": [[4.46, 5.99, 6.32], [5.5, 9.26, 4.76], [7.46, 1.84, 7.4], [2.45, 3.29, 6.78], [6.79, 9.08, 7.23], [3.85, 5.15, 3.54], [6.23, 4.0, 2.26], [6.34, 1.09, 2.05], [10.17, 1.97, 6.3], [8.54, 5.39, 3.73], [3.35, 0.57, 5.3], [6.87, 6.79, 1.52], [0.53, 0.73, 9.27], [3.5, 3.51, 9.44], [3.55, 10.07, 2.67], [5.7, 8.28, 9.93], [3.52, 6.6, 8.96], [7.69, 0.07, 9.82], [1.63, 3.03, 0.99], [1.14, 4.48, 2.91], [3.32, 7.43, 3.87], [2.77, 9.1, 10.2], [6.2, 5.43, 9.94], [2.43, 0.81, 7.67], [8.63, 1.63, 3.54], [0.28, 7.3, 3.74], [7.63, 6.14, 6.59], [1.03, 1.28, 3.45], [8.7, 5.6, 9.6], [9.85, 4.67, 6.58], [1.64, 7.33, 6.42], [1.58, 5.89, 10.33], [10.29, 6.82, 8.05], [6.66, 2.91, 9.94], [5.34, 3.9, 7.28], [9.9, 1.06, 1.09]]}}, "density": {"method": "The volume that VASP's r²SCAN+rVV10 gave after the learned potential's quench.", "known_error": "It was 4% from the measured density (root mean square) in 45 oxide glasses and dense films.", "g_per_cm3": 2.87}, "thermal_conductivity": {"method": "Calculated by the harmonic theory of Allen and Feldman, in r²SCAN+rVV10 without spin, by our plane-wave PAW DFT code. That relaxed the cell's atoms again at its volume, to 0.003 eV/Å, and found its force constants by perturbation theory, at 500 eV and Γ. They were interpolated to 4×4×4 wavevectors, with the long-ranged forces of the Born charges. A mode's diffusivity sums its couplings to the others by the heat flux, and we gave that sum's delta function a Gaussian's standard deviation of 1.9 meV, which is four spacings of the lower half of the modes. The modes have Bose–Einstein statistics, and the structure is frozen at every temperature. Anharmonicity, the long free paths of sound waves, any electrons' heat and a film's interfaces are left out.", "known_error": "It usually reads low, and it failed its check on films. For about 55 bulk oxide glasses at room temperature, it gave a median 0.8 of the measured value, and 0.65 to 1.1 for eight in ten. About a quarter of those were measured as diffusivities, which we multiplied by our own heat capacities. For 19 oxide and nitride films the median was 0.8 too, but that range was 0.5 to 1.6, and it predicted the changes between one laboratory's films no better than assuming none. In–Zn and In–Ga–Zn oxides read 0.45 to 0.75, and no oxide of Hf or Zr could be checked. Other temperatures are nearly unchecked, and the cold values can be much lower still, as Si₃N₄'s was at 100 K.", "cautions": ["Some of these results are doubtful; see the notes after them."], "at_300_k_w_per_m_k": 1.3, "along_x_y_and_z_at_300_k_w_per_m_k": [1.45, 1.23, 1.22], "by_temperature_w_per_m_k": {"100 K": 0.472, "150 K": 0.763, "200 K": 0.992, "250 K": 1.17, "300 K": 1.3, "400 K": 1.48, "500 K": 1.6, "600 K": 1.67}, "notes_on_the_results": {"cautions": ["In this cell, halving or doubling the Gaussian changes the value at 100 K by 14%."]}}, "dielectric_response": {"method": "Perturbation theory in r²SCAN+rVV10 by our DFT code, on a shifted 2×2×2 mesh, with the ions' part from the harmonic modes at Γ. One soft mode can dominate that part in a cell.", "known_error": "These weren't themselves checked against measurements. In 356 oxide cells both constants were a median 2% above those of a method in VASP, whose static constant erred by about 25% against measured oxides. That one was 1.6 to 1.8 times too high for five of nine films with much La or Zr, and only 0.4 to 0.6 of the four highest measured constants, those of Nb₂O₅, SrTa₂O₆, LaLuO₃ and a bismuth borate.", "electronic_dielectric_constant": 3.74, "static_dielectric_constant": 8.11, "mean_born_charges_e": {"B": 2.14, "N": -2.34, "O": -1.92, "Si": 3.27}}, "run_times": ["r²SCAN+rVV10 relaxation, perturbation theory with a field and Allen–Feldman sums in our DFT code (100 atoms): 315 s on 16 vCPUs (AMD EPYC)."]}